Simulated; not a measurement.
{"material": "amorphous SiO₂/largely crystalline HfO₂ with an oxide layer of 75% Ti and 25% W", "family": "dipole layers between amorphous silica and largely crystalline hafnia", "design": {"dopant": "W", "codopant": "Ti", "share": 75}, "added_cations_1e14_per_cm2": {"Ti": 5.44, "W": 1.81}, "method": "Learned potentials made this structure. NEP89 quenched the two films, and PET-MAD relaxed them, and then, with every mass set to 25 u, melted the middle of the stack at 5000 K, held it at 3200 K for 4.5 ps, cooled it to 1400 K in 9 ps and then to 100 K, and relaxed it. r²SCAN at 500 eV (PAW, Γ point, dipole correction) then relaxed it for up to 12 steps, towards 0.12 eV/Å. Atoms tagged 0 stayed where the potentials put them, and those tagged 2 moved as one body. The undoped stacks' and crystalline oxides' values were calculated beforehand in the DFT code, with the same PAW files. A threshold shift is the vacuum step of a blank, which is the same stack with a layer of HfO₂, less this stack's.", "check_against_measurements": "This method missed its check: for six elements, differences between mean shifts were 0.32 V off, where 0.25 was allowed and predicting no change gives 0.44. That supports a large change's direction, and not its size. The other quantities are unchecked. Measured with Ti alone, in other stacks: about +0.25 V for 1 nm of its oxide (Maeng et al., Applied Physics Letters 96, 082905, 2010). No measured shift was compared for W.", "limits": "There is no silicon channel, gate metal or fixed charge, and the layer was put at the interface by hand. The potentials have no explicit long-range electrostatics. PET-MAD's energies favour large dipoles more than r²SCAN's do, so it probably exaggerates differences between layers. The slab's free faces can set its gap. The melt's height is fixed by an assumed volume for each oxide, which the added thickness mostly repeats.", "note": "This is one small glass. Its step scatters from glass to glass by 0.6 to 1.2 V, depending on the layer, so only the mean of many is a prediction. A state's shares are as the DFT code divides it among the atoms, and another division would give other shares.", "zero_of_the_shifts": "The blank only adds HfO₂ to HfO₂, which should shift nothing, yet its vacuum step lies 0.26 ± 0.05 V from that of the stack with no layer, for an unknown cause. So the zero of these shifts is unsure by about that much, and those from the blank were mostly more negative than the measured ones. This layer's mean shift is negative from the blank and positive from the stack with no layer, so the calculation doesn't show which way it moves a threshold.", "threshold_shift_of_all_cells_V": {"mean": -0.244, "standard_error": 0.078, "cells": 125, "mean_from_the_stack_with_no_layer": 0.011}, "r2SCAN": {"vacuum_step_hafnia_less_silica_eV": -0.404, "slab_gap_eV": 2.884, "highest_filled_state_shares": {"O": 0.95, "Si": 0.0, "Hf": 0.05, "W": 0.0, "Ti": 0.0}, "lowest_empty_state_shares": {"O": 0.23, "Si": 0.0, "Hf": 0.02, "W": 0.02, "Ti": 0.73}, "threshold_shift_V": -1.214, "largest_force_left_eV_per_angstrom": 0.119, "dopants": {"Ti": {"effective_coordination_number": 3.96, "oxygen_bond_angstrom": 1.842, "share_of_its_oxygens_on_Si": 0.41, "share_of_its_oxygens_on_Hf": 0.45}, "W": {"effective_coordination_number": 4.11, "oxygen_bond_angstrom": 1.802, "share_of_its_oxygens_on_Si": 0.0, "share_of_its_oxygens_on_Hf": 0.67}}, "Si_O_Si_bridges": 43, "oxygens_on_one_Si": 10, "O_O_bonds": 0}, "structure_from_the_learned_potentials": {"cell_angstrom": [10.5, 10.5, 29.0], "elements": "O O O O Si O Si O O O O O Si O O Si Si Si O Si Si O O O Si O Si O O Si O O O Si O O O O O Si Si O O Si O O O O O Si Si O O O O O O Si Si O Si O O O Si Si O O Si O O Si O O Hf Hf O O O O O O O O O Hf Hf O Hf O Hf Hf Hf Hf O O Hf O Hf O O O O O O O O Hf Hf O Hf Hf Hf O O O Hf O O O O O O Hf O Hf O O O O O O Hf Hf O O O Hf O O O O Hf Hf O O W W O O O O O O Ti O O Ti Ti O O O O Ti O O O Ti O Ti", "tags": "10110000110111101011100100001110110111110001000101110100000011100101001011211212112221121211122221221211121222221122222121121111121221211112221211111111111111111111111111", "positions_angstrom": [[5.024, 7.75, 9.895], [8.443, 6.073, 7.594], [2.958, 6.305, 10.497], [5.047, 9.882, 11.401], [9.724, 2.888, 8.076], [2.887, 0.908, 7.78], [4.263, 3.494, 6.748], [10.034, 6.24, 5.584], [0.868, 9.226, 9.877], [10.308, 0.163, 11.85], [4.219, 4.968, 6.081], [10.115, 6.63, 9.994], [3.534, 1.787, 8.979], [5.244, 5.219, 9.726], [9.015, 6.28, 12.491], [7.697, 0.242, 5.605], [10.167, 1.606, 12.6], [8.454, 5.959, 5.961], [7.063, 1.152, 11.243], [10.32, 6.609, 11.613], [2.576, 5.383, 11.784], [3.634, 6.554, 7.943], [2.22, 6.694, 5.778], [9.209, 2.574, 11.71], [1.938, 1.7, 6.694], [7.77, 4.581, 5.371], [6.352, 8.117, 5.865], [4.83, 7.526, 5.721], [7.835, 5.754, 9.941], [5.454, 0.97, 11.115], [7.038, 3.39, 10.219], [3.028, 2.708, 5.992], [8.916, 8.822, 8.778], [9.145, 5.717, 9.014], [8.655, 2.882, 6.888], [9.02, 1.944, 9.247], [9.168, 1.844, 16.532], [2.966, 3.862, 11.409], [2.406, 1.674, 10.141], [8.108, 2.239, 10.575], [7.491, 9.409, 8.248], [9.236, 10.458, 5.162], [0.541, 7.594, 7.679], [0.944, 9.554, 11.475], [6.641, 9.567, 5.133], [3.904, 3.24, 8.34], [10.012, 4.357, 8.71], [6.653, 9.735, 9.548], [6.643, 8.289, 7.448], [4.196, 6.433, 9.467], [6.612, 4.911, 10.522], [2.34, 10.004, 12.152], [7.672, 0.173, 7.24], [7.064, 8.272, 11.705], [0.144, 10.117, 7.447], [0.609, 8.67, 5.278], [5.844, 3.1, 6.577], [0.024, 8.908, 8.527], [0.727, 7.261, 6.079], [7.322, 1.73, 5.053], [7.652, 5.674, 13.23], [1.163, 2.199, 12.766], [0.973, 5.553, 11.972], [1.306, 0.767, 5.522], [0.179, 10.134, 5.816], [5.985, 8.765, 10.64], [0.671, 2.4, 7.494], [3.546, 0.016, 14.931], [3.73, 6.478, 6.345], [7.495, 7.1, 5.319], [4.938, 1.316, 9.629], [7.357, 3.101, 5.96], [7.146, 5.665, 19.228], [8.036, 3.306, 19.214], [7.396, 7.086, 23.519], [1.491, 3.376, 19.891], [9.497, 7.177, 18.48], [8.544, 1.836, 23.946], [9.307, 4.927, 16.701], [8.87, 3.587, 22.134], [9.795, 7.193, 15.354], [10.056, 8.907, 20.312], [3.293, 5.332, 23.944], [0.896, 3.583, 21.941], [0.857, 8.835, 23.899], [8.856, 9.104, 18.55], [9.328, 1.841, 18.618], [8.545, 8.834, 23.947], [6.112, 3.702, 19.725], [6.144, 3.588, 21.934], [0.667, 5.879, 16.084], [1.31, 10.462, 19.806], [0.719, 7.188, 19.821], [7.396, 3.586, 23.52], [3.299, 8.839, 23.943], [6.103, 8.837, 23.888], [4.735, 8.838, 22.413], [7.011, 6.912, 14.082], [9.987, 8.836, 22.424], [3.298, 1.836, 23.943], [4.067, 8.182, 16.213], [3.615, 3.586, 22.126], [2.07, 8.646, 19.823], [2.131, 5.476, 20.036], [1.369, 6.63, 17.892], [3.62, 7.086, 22.134], [3.351, 5.638, 13.144], [4.735, 1.838, 22.413], [7.399, 0.085, 23.52], [0.854, 1.837, 23.901], [9.987, 1.837, 22.426], [2.149, 3.584, 23.524], [5.994, 10.474, 19.68], [0.575, 4.251, 14.947], [8.868, 7.089, 22.128], [6.098, 5.337, 23.891], [2.149, 7.086, 23.524], [6.146, 7.084, 21.932], [0.898, 7.089, 21.94], [4.917, 5.224, 20.348], [3.618, 0.089, 22.127], [0.48, 9.802, 15.368], [2.815, 5.376, 16.338], [2.153, 0.086, 23.525], [5.338, 1.854, 20.164], [5.78, 7.091, 19.775], [7.884, 0.482, 19.188], [2.396, 1.642, 19.786], [7.048, 8.574, 19.168], [0.851, 5.34, 23.892], [10.396, 0.074, 18.34], [8.541, 5.339, 23.943], [4.732, 5.336, 22.415], [9.351, 3.473, 15.255], [6.103, 1.839, 23.887], [4.882, 8.905, 20.341], [10.085, 5.398, 20.337], [8.989, 5.136, 18.699], [5.681, 3.555, 17.713], [8.871, 0.086, 22.134], [0.897, 0.085, 21.944], [6.146, 0.085, 21.934], [3.722, 6.57, 14.81], [9.983, 5.339, 22.419], [0.365, 8.112, 12.197], [4.437, 6.802, 18.348], [4.264, 3.92, 16.636], [3.863, 9.896, 16.634], [8.06, 4.388, 14.089], [4.464, 1.564, 12.275], [8.902, 9.356, 13.998], [1.7, 7.199, 14.792], [5.965, 9.793, 13.874], [6.552, 5.229, 12.1], [2.964, 5.803, 18.445], [3.993, 8.146, 13.48], [0.125, 3.532, 18.453], [4.081, 9.82, 13.254], [9.369, 0.116, 15.5], [5.037, 5.056, 15.413], [5.214, 10.451, 17.71], [2.46, 10.131, 17.606], [3.146, 3.927, 18.277], [2.7, 2.173, 11.837], [3.853, 2.484, 15.824], [9.497, 1.602, 14.078], [10.382, 1.82, 20.35], [0.177, 8.303, 14.381], [8.434, 9.648, 16.641], [7.252, 8.653, 13.517]]}, "structure_after_r2SCAN": {"cell_angstrom": [10.5, 10.5, 29.0], "elements": "O O O O Si O Si O O O O O Si O O Si Si Si O Si Si O O O Si O Si O O Si O O O Si O O O O O Si Si O O Si O O O O O Si Si O O O O O O Si Si O Si O O O Si Si O O Si O O Si O O Hf Hf O O O O O O O O O Hf Hf O Hf O Hf Hf Hf Hf O O Hf O Hf O O O O O O O O Hf Hf O Hf Hf Hf O O O Hf O O O O O O Hf O Hf O O O O O O Hf Hf O O O Hf O O O O Hf Hf O O W W O O O O O O Ti O O Ti Ti O O O O Ti O O O Ti O Ti", "tags": "10110000110111101011100100001110110111110001000101110100000011100101001011211212112221121211122221221211121222221122222121121111121221211112221211111111111111111111111111", "positions_angstrom": [[4.995, 7.744, 9.891], [8.443, 6.073, 7.594], [2.93, 6.296, 10.495], [4.969, 9.876, 11.375], [9.724, 2.888, 8.076], [2.887, 0.908, 7.78], [4.263, 3.494, 6.748], [10.034, 6.24, 5.584], [0.843, 9.229, 9.883], [10.216, 0.146, 11.848], [4.219, 4.968, 6.081], [10.066, 6.644, 9.995], [3.51, 1.797, 8.986], [5.213, 5.207, 9.671], [8.931, 6.256, 12.49], [7.697, 0.242, 5.605], [10.082, 1.582, 12.62], [8.454, 5.959, 5.961], [7.004, 1.149, 11.24], [10.238, 6.604, 11.618], [2.509, 5.402, 11.792], [3.634, 6.554, 7.943], [2.22, 6.694, 5.778], [9.145, 2.563, 11.715], [1.938, 1.7, 6.694], [7.77, 4.581, 5.371], [6.352, 8.117, 5.865], [4.83, 7.526, 5.721], [7.808, 5.726, 9.917], [5.392, 0.963, 11.125], [6.995, 3.374, 10.191], [3.028, 2.708, 5.992], [8.914, 8.821, 8.766], [9.129, 5.706, 9.015], [8.655, 2.882, 6.888], [9.003, 1.953, 9.246], [8.761, 1.748, 16.494], [2.924, 3.878, 11.454], [2.376, 1.713, 10.14], [8.062, 2.225, 10.566], [7.491, 9.409, 8.248], [9.236, 10.458, 5.162], [0.541, 7.594, 7.679], [0.862, 9.547, 11.486], [6.641, 9.567, 5.133], [3.904, 3.24, 8.34], [10.012, 4.357, 8.71], [6.642, 9.727, 9.544], [6.643, 8.289, 7.448], [4.168, 6.429, 9.47], [6.568, 4.897, 10.48], [2.256, 9.994, 12.152], [7.672, 0.173, 7.24], [6.991, 8.281, 11.717], [0.144, 10.117, 7.447], [0.609, 8.67, 5.278], [5.844, 3.1, 6.577], [0.024, 8.908, 8.527], [0.727, 7.261, 6.079], [7.322, 1.73, 5.053], [7.534, 5.672, 13.199], [1.082, 2.171, 12.762], [0.901, 5.553, 11.95], [1.306, 0.767, 5.522], [0.179, 10.134, 5.816], [5.935, 8.777, 10.634], [0.671, 2.4, 7.494], [3.348, 0.038, 14.909], [3.73, 6.478, 6.345], [7.495, 7.1, 5.319], [4.903, 1.301, 9.626], [7.357, 3.101, 5.96], [6.723, 5.532, 19.245], [7.585, 3.184, 19.145], [6.933, 6.954, 23.503], [1.004, 3.264, 19.894], [9.049, 7.061, 18.478], [8.081, 1.705, 23.931], [8.984, 4.859, 16.654], [8.407, 3.456, 22.118], [9.519, 7.156, 15.321], [9.593, 8.801, 20.286], [2.83, 5.201, 23.929], [0.433, 3.452, 21.925], [0.394, 8.704, 23.884], [8.41, 8.984, 18.511], [8.878, 1.72, 18.59], [8.082, 8.703, 23.931], [5.687, 3.584, 19.739], [5.681, 3.457, 21.919], [0.346, 5.804, 16.041], [0.843, 10.358, 19.795], [0.253, 7.073, 19.811], [6.933, 3.455, 23.505], [2.836, 8.708, 23.928], [5.64, 8.706, 23.872], [4.272, 8.707, 22.398], [6.881, 6.894, 14.055], [9.524, 8.705, 22.409], [2.836, 1.705, 23.927], [3.662, 8.201, 16.291], [3.152, 3.455, 22.11], [1.593, 8.534, 19.745], [1.688, 5.341, 20.065], [0.923, 6.441, 17.908], [3.157, 6.955, 22.118], [3.235, 5.703, 13.165], [4.272, 1.707, 22.398], [6.936, -0.047, 23.504], [0.392, 1.706, 23.886], [9.524, 1.706, 22.41], [1.686, 3.453, 23.508], [5.574, 10.354, 19.697], [0.283, 4.163, 14.934], [8.405, 6.958, 22.113], [5.636, 5.206, 23.875], [1.686, 6.955, 23.509], [5.683, 6.953, 21.917], [0.435, 6.958, 21.924], [4.458, 5.095, 20.32], [3.156, -0.043, 22.111], [0.241, 9.738, 15.416], [2.473, 5.341, 16.297], [1.69, -0.046, 23.51], [4.908, 1.73, 20.159], [5.352, 6.965, 19.747], [7.464, 0.339, 19.186], [1.928, 1.544, 19.82], [6.584, 8.452, 19.073], [0.388, 5.209, 23.876], [9.962, -0.038, 18.292], [8.078, 5.207, 23.928], [4.27, 5.204, 22.4], [9.065, 3.386, 15.246], [5.64, 1.708, 23.872], [4.449, 8.772, 20.316], [9.637, 5.245, 20.304], [8.56, 5.016, 18.653], [5.222, 3.436, 17.733], [8.409, -0.045, 22.119], [0.434, -0.046, 21.929], [5.684, -0.046, 21.918], [3.464, 6.592, 14.883], [9.52, 5.208, 22.404], [0.258, 8.112, 12.187], [4.035, 6.63, 18.301], [3.884, 3.906, 16.607], [3.487, 9.932, 16.641], [7.863, 4.35, 14.034], [4.394, 1.563, 12.269], [8.74, 9.354, 13.952], [1.438, 7.15, 14.772], [5.843, 9.851, 13.853], [6.457, 5.251, 12.04], [2.541, 5.665, 18.494], [3.884, 8.165, 13.579], [-0.323, 3.391, 18.421], [3.978, 9.828, 13.281], [9.108, 0.046, 15.543], [4.762, 5.099, 15.51], [4.842, 10.452, 17.709], [2.064, 10.21, 17.577], [2.682, 3.822, 18.192], [2.632, 2.19, 11.854], [3.496, 2.533, 15.675], [9.383, 1.547, 14.078], [9.911, 1.694, 20.327], [-0.04, 8.27, 14.391], [8.102, 9.518, 16.562], [7.099, 8.65, 13.532]]}, "run_times": ["melt and quench of 2 cells with the learned potential PET-MAD, 64 runs (170 atoms): 3,708 to 6,446 s each on 4 vCPUs (AMD EPYC).", "r²SCAN relaxation, 128 runs (170 atoms): 111 to 1,023 s each on 16 vCPUs (AMD EPYC, Intel Xeon).", "HSE06 single point, 4 runs (170 atoms): 633 to 946 s each on 16 vCPUs (AMD EPYC, Intel Xeon)."]}